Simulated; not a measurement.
{"formula": "La2O3", "space_group": "Ia-3", "property": "band gap", "method": {"name": "HSE06, without phonons or spin–orbit coupling, but for the values that name the coupling", "program": "dft"}, "values": {"band_gap_eV": 4.92, "gap_type": "indirect", "valence_top_at": "H", "conduction_bottom_at": "Γ", "least_direct_gap_eV": 5.09, "least_direct_gap_at": "Γ", "band_gap_with_spin_orbit_eV": 4.91}, "measured": ["Measured on La2O3 (C-form, Ia-3): optical gap 5.6 eV (film, onset of strong absorption, UV absorption edge)."], "structure": {"cell": {"a": 11.38}, "sites": [["La", "8a", 0, 0, 0], ["La", "24d", 0.2789, 0, 0.25], ["O", "48e", 0.102, 0.1392, 0.6285]], "relaxed_in": "r²SCAN", "starting_structure": "a calculated one from the Materials Project"}, "ground_state": {"method": "r²SCAN", "program": "dft", "energy_above_hull_meV_per_atom": 0, "band_gap_eV": 3.88, "magnetic_order": "none"}, "notes_on_the_results": {"notes": ["The gap with spin–orbit coupling is HSE06's, less the 0.01 eV that the coupling takes from the gap in r²SCAN on this structure."], "on_the_method": {"known_error": "In our tests on crystals other than halides to which it gave 4 to 6 eV, HSE06 missed 14 measured band gaps by 0.4 eV on average, nearly always too narrow, and 28 edges of absorption by as much, either way."}}, "run_times": {"this_property": ["HSE06 single point with band energies (40 atoms, 2×2×2 k-mesh, bands at 1 k-point): 2.0 min on 16 vCPUs (AMD EPYC).", "r²SCAN+SOC single point with band energies (40 atoms, 3×3×3 k-mesh, with a search for the band edges): 10 min on 16 vCPUs (AMD EPYC).", "Together these used 3.2 vCPU-hours.", "Of these, the runs added for a study of the band edges with spin–orbit coupling used 2.7 vCPU-hours."]}}